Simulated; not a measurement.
{"material": "amorphous B₅₀Si₂₉Zn₁₄P₇ oxide", "nominal_atomic_percent": {"B": 18.9, "O": 62.19, "P": 2.65, "Si": 10.96, "Zn": 5.29}, "how_its_cells_were_made": "The learned potential PET-MAD-S 1.6 cooled 6 melts of about 100 atoms (starting temperature 3700 to 4300 K) at 100 to 120 K/ps, with its pressure corrected to DFT's, to 45% of their starting temperature, and then to 300 K in a few ps. VASP, in r²SCAN+rVV10 without spin, then relaxed each glass's atoms and volume at 0 K. Springs kept the hot anions from pairing. So fast a quench leaves more disorder than a real glass has, and the composition may really crystallise or unmix.", "cell": "Number 6 of 6. One cell's values scatter about the glass's.", "atoms_in_the_cell": {"B": 19, "O": 63, "P": 3, "Si": 11, "Zn": 5}, "structure": {"method": "A learned potential's quench, last relaxed in r²SCAN+rVV10 by our DFT code.", "cubic_cell_side_angstrom": 10.925, "positions_angstrom": {"B": [[4.1, 6.88, 5.61], [3.03, 10.42, 7.02], [9.56, 9.15, 5.72], [9.94, 3.31, 0.95], [7.72, 3.57, 4.95], [10.59, 5.35, 8.32], [4.11, 9.25, 5.17], [10.4, 10.31, 3.66], [8.3, 10.09, 1.43], [2.94, 3.08, 9.19], [2.02, 5.96, 4.68], [0.04, 6.86, 3.55], [4.92, 6.26, 3.19], [1.73, 5.11, 9.42], [4.46, 8.99, 8.25], [8.41, 0.51, 8.29], [6.34, 4.23, 2.97], [9.79, 9.21, 8.14], [0.16, 9.44, 10.24]], "O": [[9.36, 6.04, 8.47], [9.1, 4.16, 0.14], [3.25, 2.44, 5.37], [10.5, 8.78, 9.21], [3.17, 9.45, 7.96], [10.15, 3.62, 2.2], [2.67, 9.15, 1.92], [4.2, 6.08, 6.77], [4.35, 9.34, 3.77], [2.29, 3.97, 9.98], [4.68, 2.9, 0.91], [0.66, 8.71, 0.35], [8.79, 8.84, 1.72], [7.52, 1.04, 7.45], [9.5, 0.41, 3.64], [2.62, 4.78, 4.4], [4.85, 5.14, 9.1], [0.36, 10.16, 2.61], [2.56, 0.73, 7.32], [6.84, 2.99, 5.8], [2.91, 2.68, 2.87], [0.38, 5.29, 9.5], [4.53, 7.74, 8.84], [3.35, 10.24, 5.67], [0.86, 7.5, 2.68], [4.14, 7.2, 2.44], [10.44, 9.4, 4.68], [5.0, 6.29, 4.55], [3.68, 2.01, 9.68], [5.01, 1.76, 7.15], [6.19, 2.94, 9.68], [7.24, 4.57, 4.07], [7.31, 7.32, 7.93], [0.1, 4.81, 7.2], [7.1, 7.64, 3.38], [7.28, 3.92, 1.79], [2.47, 6.08, 8.83], [7.15, 10.56, 2.09], [8.85, 10.9, 0.52], [8.22, 9.3, 5.57], [9.61, 6.97, 3.49], [8.68, 10.06, 8.24], [6.27, 0.45, 5.19], [5.52, 9.78, 8.02], [4.65, 8.23, 5.86], [8.35, 6.25, 1.39], [0.75, 2.92, 4.56], [4.73, 0.79, 2.44], [0.22, 10.81, 10.25], [8.35, 5.92, 6.13], [5.57, 3.1, 3.31], [5.68, 0.63, 10.92], [2.88, 3.24, 7.84], [6.96, 5.3, 10.61], [2.73, 7.03, 5.09], [9.03, 3.23, 4.93], [10.15, 8.77, 6.9], [5.56, 5.35, 2.47], [0.61, 6.04, 4.5], [9.08, 1.27, 9.19], [5.03, 9.32, 1.4], [7.28, 4.79, 8.07], [10.39, 2.16, 0.34]], "P": [[8.08, 6.08, 7.62], [4.05, 8.72, 2.43], [7.92, 4.89, 0.81]], "Si": [[6.29, 4.51, 9.33], [2.31, 3.19, 4.3], [1.05, 8.88, 1.89], [3.44, 2.03, 6.9], [8.4, 7.45, 2.52], [4.44, 2.41, 2.43], [4.0, 6.3, 8.34], [6.4, 1.53, 6.36], [9.88, 0.85, 10.53], [5.06, 2.1, 10.49], [5.66, 10.86, 1.46]], "Zn": [[10.52, 4.31, 5.52], [7.01, 6.4, 4.84], [7.73, 10.74, 4.28], [6.99, 9.11, 7.15], [10.12, 2.3, 3.54]]}}, "density": {"method": "The volume that VASP's r²SCAN+rVV10 gave after the learned potential's quench.", "known_error": "It was 4% from the measured density (root mean square) in 45 oxide glasses and dense films.", "g_per_cm3": 2.47}, "thermal_conductivity": {"method": "Calculated by the harmonic theory of Allen and Feldman, in r²SCAN+rVV10 without spin, by our plane-wave PAW DFT code. That relaxed the cell's atoms again at its volume, to 0.003 eV/Å, and found its force constants by perturbation theory, at 500 eV and Γ. They were interpolated to 4×4×4 wavevectors, with the long-ranged forces of the Born charges. A mode's diffusivity sums its couplings to the others by the heat flux, and we gave that sum's delta function a Gaussian's standard deviation of 1.7 meV, which is four spacings of the lower half of the modes. The modes have Bose–Einstein statistics, and the structure is frozen at every temperature. Anharmonicity, the long free paths of sound waves, any electrons' heat and a film's interfaces are left out.", "known_error": "It usually reads low, and it failed its check on films. For about 55 bulk oxide glasses at room temperature, it gave a median 0.8 of the measured value, and 0.65 to 1.1 for eight in ten. About a quarter of those were measured as diffusivities, which we multiplied by our own heat capacities. For 19 oxide and nitride films the median was 0.8 too, but that range was 0.5 to 1.6, and it predicted the changes between one laboratory's films no better than assuming none. In–Zn and In–Ga–Zn oxides read 0.45 to 0.75, and no oxide of Hf or Zr could be checked. Other temperatures are nearly unchecked, and the cold values can be much lower still, as Si₃N₄'s was at 100 K.", "at_300_k_w_per_m_k": 0.659, "along_x_y_and_z_at_300_k_w_per_m_k": [0.609, 0.659, 0.71], "by_temperature_w_per_m_k": {"100 K": 0.338, "150 K": 0.457, "200 K": 0.544, "250 K": 0.609, "300 K": 0.659, "400 K": 0.734, "500 K": 0.785, "600 K": 0.821}}, "dielectric_response": {"method": "Perturbation theory in r²SCAN+rVV10 by our DFT code, on a shifted 2×2×2 mesh, with the ions' part from the harmonic modes at Γ. One soft mode can dominate that part in a cell.", "known_error": "These weren't themselves checked against measurements. In 356 oxide cells both constants were a median 2% above those of a method in VASP, whose static constant erred by about 25% against measured oxides. That one was 1.6 to 1.8 times too high for five of nine films with much La or Zr, and only 0.4 to 0.6 of the four highest measured constants, those of Nb₂O₅, SrTa₂O₆, LaLuO₃ and a bismuth borate.", "electronic_dielectric_constant": 2.32, "static_dielectric_constant": 4.48, "mean_born_charges_e": {"B": 2.24, "O": -1.59, "P": 3.63, "Si": 3.32, "Zn": 1.98}}, "run_times": ["r²SCAN+rVV10 relaxation, perturbation theory with a field and Allen–Feldman sums in our DFT code (101 atoms): 443 s on 16 vCPUs (AMD EPYC)."]}